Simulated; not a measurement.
{"material": "amorphous Al₀.₆Hf₀.₄O₁.₇ on GaP", "family": "amorphous insulators on silicon, germanium and other cubic channels", "design": {"channel": "GaP", "host": "Al", "guest": "Hf", "share": 0.4, "nitrogen": 0}, "what": "one periodic stack of amorphous Al₀.₆Hf₀.₄O₁.₇ and GaP(001), with two interfaces", "formula": "Al30Ga48Hf20O97P40", "method": "A stack is periodic, with two abrupt interfaces on GaP(001), and has no native oxide, interlayer, hydrogen or fixed charge. Both of the channel's faces end in Ga. The insulator has just enough extra anions to take the electrons of the faces' cut bonds. The insulator was melted and quenched between the faces by the learned potential PET-MAD, with every mass set to 25 u, under restraints that keep the channel whole, its back bonds free of anions, the anions apart and the film unpolarised. Then r²SCAN relaxed it for up to about eight steps at one k-point, with the channel's inner planes held, and lined up the two sides by the potentials at their atoms. The insulator's edges are medians over 6 cells of the glass alone, which PET-MAD quenched and r²SCAN relaxed. They are from PBE0 with 1/ε∞ of exact exchange, in one snapshot of PET-MAD's zero-point and 300 K vibrations. The channel's edges are HSE06's at r²SCAN's lattice, with the valence edge raised as spin–orbit coupling raises r²SCAN's. The code is our DFT code, but for the channel's lattice and spin–orbit shift and the glass's ε∞, which are VASP's.", "check_against_measurements": {"summary": "This method failed its check, against internal photoemission from one group on 12 channels and photoemission from seven groups on silicon. Between channels, a change in the insulator's conduction edge over the channel's valence edge was 0.68 eV off (root mean square), where 0.5 was allowed and predicting no change gives 0.70. A change of insulator was 0.69 eV off for electrons, against 0.64, and 0.87 for holes, against 0.92. Without silica, both were about twice as far off as predicting no change. Against internal photoemission, the conduction edges of insulators other than silica lay 0.5 eV too low on silicon, on average, and 0.5 eV too high on germanium. Barriers for holes were 0.7 eV too high on average, and Al₂O₃'s and HfO₂'s on silicon 0.9 to 2.3 eV too high. Nine of the alloy channels weren't compared, SiGe among them. The channel's gap, which the barrier for electrons subtracts, is unchecked, as are the density, the permittivity and the bonds.", "properties": {}}, "caveats": ["The potential feels no long-range field, and it sets where the ions near the interface end up, and so the interface's dipole. Melting eight pairs again in r²SCAN moved their mean barriers by up to 0.7 eV, and the standard errors leave that out.", "A stack has a gap if r²SCAN gives it over 0.3 eV at its one k-point. The others are averaged in, and the mean is unsound if they are the majority.", "By our own rule, a cell is partly crystallised if its cations' strongest Bragg peak is over half a perfect crystal's. Glassy ones have 0.15 to 0.4 of it, and some lie between.", "The hybrid's gaps of these glasses can miss those of real films by about 2 eV either way. Silica's is 9.9 eV against a measured 8.9 (Afanas'ev and Stesmans, 2000)."], "against_photoemission": "This very pair wasn't compared. In the check's Al₂O₃ on GaP, the insulator's conduction edge over the channel's valence edge is 0.21 eV below one group's measured value, and the barrier for holes is 1.27 eV above what follows from that group's gap of the insulator. This design may miss by another amount.", "this_stack": {"electron_barrier_ev": 2.002, "hole_barrier_ev": 2.573, "r2scan_gap_at_one_k_point_ev": 2.331}, "mean_of_all_stacks": {"electron_barrier_ev": 1.929, "hole_barrier_ev": 2.645, "percent_with_a_gap": 100.0}, "partly_crystallised": false, "strongest_bragg_peak_of_the_cations": 0.23, "mean_atom_of_the_channel_faces": {"bonds_to_insulator_anions": 2.0, "bonds_to_insulator_cations": 0.188, "bonds_along_the_face": 0.0, "share_with_under_four_bonds": 0.0}, "largest_force_left_ev_angstrom": 0.073, "quench_ps": 13.8, "structure_from_learned_potential": {"lattice_angstrom": [[10.9, 0.0, 0.0], [0.0, 10.9, 0.0], [0.0, 0.0, 31.859]], "sites_fractional": [["Ga", 0.0164, 0.9954, 0.433], ["Ga", 0.2462, 0.2376, 0.4232], ["Ga", 0.0028, 0.502, 0.4279], ["Ga", 0.2184, 0.7175, 0.4328], ["Ga", 0.5443, 0.0485, 0.4309], ["Ga", 0.7783, 0.264, 0.4198], ["Ga", 0.5235, 0.5021, 0.4299], ["Ga", 0.7325, 0.7338, 0.4191], ["P", 0.1304, 0.3793, 0.3853], ["P", 0.3909, 0.1304, 0.3853], ["P", 0.1267, 0.8647, 0.3877], ["P", 0.3737, 0.6174, 0.3912], ["P", 0.6364, 0.3817, 0.3824], ["P", 0.8867, 0.1132, 0.3862], ["P", 0.62, 0.885, 0.3858], ["P", 0.8746, 0.6162, 0.3824], ["Ga", 0.0031, 0.2494, 0.3431], ["Ga", 0.2541, 0.9977, 0.3447], ["Ga", 0.9995, 0.7499, 0.3427], ["Ga", 0.2547, 0.502, 0.3426], ["Ga", 0.5053, 0.2558, 0.3413], ["Ga", 0.7518, 0.999, 0.3424], ["Ga", 0.4936, 0.7516, 0.3449], ["Ga", 0.7535, 0.5014, 0.3387], ["P", 0.125, 0.125, 0.2994], ["P", 0.375, 0.375, 0.2994], ["P", 0.125, 0.625, 0.2994], ["P", 0.375, 0.875, 0.2994], ["P", 0.625, 0.125, 0.2994], ["P", 0.875, 0.375, 0.2994], ["P", 0.625, 0.625, 0.2994], ["P", 0.875, 0.875, 0.2994], ["Ga", 0.0, 0.0, 0.2566], ["Ga", 0.25, 0.25, 0.2566], ["Ga", 0.0, 0.5, 0.2566], ["Ga", 0.25, 0.75, 0.2566], ["Ga", 0.5, 0.0, 0.2566], ["Ga", 0.75, 0.25, 0.2566], ["Ga", 0.5, 0.5, 0.2566], ["Ga", 0.75, 0.75, 0.2566], ["P", 0.125, 0.375, 0.2138], ["P", 0.375, 0.125, 0.2138], ["P", 0.125, 0.875, 0.2138], ["P", 0.375, 0.625, 0.2138], ["P", 0.625, 0.375, 0.2138], ["P", 0.875, 0.125, 0.2138], ["P", 0.625, 0.875, 0.2138], ["P", 0.875, 0.625, 0.2138], ["Ga", 0.0, 0.25, 0.1711], ["Ga", 0.25, 0.0, 0.1711], ["Ga", 0.0, 0.75, 0.1711], ["Ga", 0.25, 0.5, 0.1711], ["Ga", 0.5, 0.25, 0.1711], ["Ga", 0.75, 0.0, 0.1711], ["Ga", 0.5, 0.75, 0.1711], ["Ga", 0.75, 0.5, 0.1711], ["P", 0.125, 0.125, 0.1283], ["P", 0.375, 0.375, 0.1283], ["P", 0.125, 0.625, 0.1283], ["P", 0.375, 0.875, 0.1283], ["P", 0.625, 0.125, 0.1283], ["P", 0.875, 0.375, 0.1283], ["P", 0.625, 0.625, 0.1283], ["P", 0.875, 0.875, 0.1283], ["Ga", 0.0059, 0.9971, 0.0863], ["Ga", 0.2466, 0.2497, 0.0844], ["Ga", 0.9994, 0.501, 0.0839], ["Ga", 0.2504, 0.747, 0.0858], ["Ga", 0.5041, 0.9967, 0.0846], ["Ga", 0.7486, 0.2504, 0.0862], ["Ga", 0.5017, 0.5004, 0.0837], ["Ga", 0.7479, 0.7471, 0.0858], ["P", 0.1129, 0.3666, 0.0391], ["P", 0.3732, 0.1191, 0.0443], ["P", 0.1274, 0.8699, 0.0437], ["P", 0.3729, 0.6276, 0.0394], ["P", 0.627, 0.3713, 0.0412], ["P", 0.8741, 0.1195, 0.0466], ["P", 0.6304, 0.8691, 0.0398], ["P", 0.8721, 0.63, 0.0419], ["Ga", 0.9623, 0.2482, 0.9976], ["Ga", 0.2526, 0.9933, 0.0007], ["Ga", 0.9827, 0.7748, 0.9996], ["Ga", 0.2596, 0.4785, 0.002], ["Ga", 0.4901, 0.247, 0.0023], ["Ga", 0.7712, 0.9902, 0.0002], ["Ga", 0.4767, 0.7776, 0.9978], ["Ga", 0.7646, 0.4889, 0.0003], ["O", 0.6865, 0.1933, 0.886], ["Al", 0.6142, 0.2819, 0.4945], ["O", 0.2859, 0.5762, 0.6444], ["Al", 0.065, 0.4316, 0.5795], ["O", 0.3073, 0.4556, 0.7697], ["O", 0.815, 0.5832, 0.7537], ["O", 0.1076, 0.311, 0.8094], ["O", 0.7843, 0.9102, 0.5295], ["O", 0.3197, 0.6826, 0.7246], ["O", 0.1537, 0.2161, 0.7243], ["Al", 0.6233, 0.6474, 0.5095], ["O", 0.682, 0.195, 0.7173], ["Al", 0.5991, 0.9648, 0.8409], ["O", 0.0987, 0.0034, 0.5905], ["O", 0.2324, 0.4909, 0.9452], ["O", 0.1594, 0.4874, 0.8556], ["O", 0.7903, 0.6387, 0.5176], ["O", 0.8039, 0.1812, 0.7962], ["Al", 0.2859, 0.1838, 0.6931], ["O", 0.9389, 0.2365, 0.8631], ["O", 0.8568, 0.2437, 0.6398], ["O", 0.291, 0.1809, 0.8017], ["Al", 0.1475, 0.8671, 0.874], ["Hf", 0.8341, 0.3048, 0.9107], ["O", 0.6088, 0.3162, 0.6224], ["Al", 0.2955, 0.7256, 0.6186], ["Al", 0.5019, 0.6911, 0.8193], ["Hf", 0.7421, 0.5269, 0.8137], ["O", 0.762, 0.9774, 0.843], ["O", 0.095, 0.5297, 0.7115], ["O", 0.4059, 0.7883, 0.6544], ["O", 0.936, 0.1702, 0.9438], ["O", 0.9487, 0.4375, 0.5402], ["O", 0.5321, 0.5699, 0.6279], ["O", 0.5233, 0.2312, 0.5354], ["O", 0.501, 0.3881, 0.4732], ["Hf", 0.2631, 0.8589, 0.6982], ["O", 0.1399, 0.1132, 0.4408], ["O", 0.6333, 0.639, 0.8543], ["Al", 0.5947, 0.1127, 0.9232], ["O", 0.2767, 0.7758, 0.4837], ["O", 0.3538, 0.6371, 0.8289], ["O", 0.115, 0.5873, 0.5826], ["O", 0.8551, 0.8184, 0.4452], ["Hf", 0.3886, 0.8947, 0.5187], ["O", 0.3372, 0.1545, 0.5978], ["O", 0.4174, 0.3907, 0.5841], ["Al", 0.0066, 0.0223, 0.9399], ["O", 0.4877, 0.2173, 0.9437], ["O", 0.6815, 0.084, 0.9665], ["O", 0.6548, 0.1766, 0.4533], ["O", 0.0601, 0.0507, 0.7934], ["Hf", 0.5248, 0.1457, 0.5937], ["O", 0.7058, 0.7686, 0.6085], ["O", 0.9364, 0.3656, 0.7355], ["O", 0.6217, 0.6306, 0.4533], ["O", 0.5285, 0.8437, 0.818], ["O", 0.3724, 0.3614, 0.9865], ["Hf", 0.4509, 0.6199, 0.6775], ["O", 0.1192, 0.7058, 0.8802], ["O", 0.1578, 0.2233, 0.6438], ["O", 0.2864, 0.8974, 0.895], ["O", 0.0057, 0.9589, 0.49], ["Al", 0.3815, 0.3484, 0.9302], ["O", 0.1985, 0.3479, 0.568], ["O", 0.6331, 0.6658, 0.6991], ["O", 0.3079, 0.9711, 0.7576], ["Hf", 0.7515, 0.095, 0.6657], ["O", 0.9227, 0.4842, 0.8137], ["Hf", 0.0093, 0.2783, 0.6814], ["Al", 0.2944, 0.3123, 0.6129], ["Al", 0.783, 0.4865, 0.5424], ["O", 0.4753, 0.4641, 0.9105], ["O", 0.9189, 0.6677, 0.6619], ["Al", 0.5682, 0.4607, 0.5918], ["O", 0.1435, 0.052, 0.9644], ["O", 0.5575, 0.1176, 0.6574], ["O", 0.484, 0.9774, 0.5678], ["Al", 0.1581, 0.9216, 0.777], ["Hf", 0.0833, 0.6019, 0.6523], ["O", 0.6959, 0.0541, 0.5998], ["Hf", 0.1888, 0.6582, 0.528], ["Hf", 0.7637, 0.7524, 0.6652], ["O", 0.3646, 0.3053, 0.6643], ["O", 0.5397, 0.0972, 0.8105], ["O", 0.7272, 0.4004, 0.86], ["O", 0.4689, 0.984, 0.4752], ["Hf", 0.0914, 0.562, 0.9171], ["O", 0.5377, 0.9819, 0.8956], ["O", 0.5503, 0.7802, 0.5268], ["O", 0.2708, 0.2598, 0.4824], ["O", 0.5129, 0.4587, 0.7181], ["Hf", 0.2879, 0.3527, 0.8314], ["Al", 0.1899, 0.6535, 0.8308], ["Al", 0.1601, 0.1446, 0.4953], ["O", 0.7798, 0.9244, 0.6796], ["O", 0.6009, 0.5128, 0.5389], ["Hf", 0.8943, 0.7981, 0.5038], ["Al", 0.7635, 0.3738, 0.6359], ["Al", 0.0933, 0.9471, 0.5402], ["O", 0.9019, 0.1498, 0.7085], ["O", 0.5003, 0.7464, 0.938], ["Al", 0.2187, 0.5725, 0.7458], ["O", 0.0222, 0.9742, 0.8854], ["O", 0.1658, 0.8286, 0.8203], ["Al", 0.4205, 0.8878, 0.9203], ["Al", 0.204, 0.0794, 0.6199], ["O", 0.4817, 0.3533, 0.8143], ["O", 0.0213, 0.4261, 0.6342], ["O", 0.3042, 0.5289, 0.5101], ["O", 0.0313, 0.6664, 0.961], ["Hf", 0.365, 0.3689, 0.5235], ["Hf", 0.6447, 0.2551, 0.8247], ["O", 0.0239, 0.2041, 0.5134], ["O", 0.2319, 0.0137, 0.5197], ["O", 0.4209, 0.1838, 0.7285], ["O", 0.107, 0.607, 0.7838], ["O", 0.7574, 0.3379, 0.5133], ["Al", 0.9727, 0.5179, 0.7583], ["O", 0.3019, 0.7621, 0.5651], ["O", 0.9096, 0.9154, 0.9715], ["O", 0.0932, 0.6175, 0.4616], ["O", 0.9048, 0.3672, 0.4499], ["O", 0.0521, 0.7884, 0.5382], ["O", 0.7219, 0.4185, 0.6863], ["O", 0.7109, 0.5541, 0.9512], ["O", 0.6972, 0.3798, 0.7753], ["Al", 0.4053, 0.0947, 0.7754], ["Al", 0.9205, 0.3162, 0.5036], ["O", 0.3865, 0.9111, 0.9754], ["Al", 0.8138, 0.2533, 0.7453], ["Al", 0.1432, 0.1866, 0.7781], ["Al", 0.0164, 0.3912, 0.8459], ["O", 0.2674, 0.0302, 0.6697], ["Hf", 0.5834, 0.5968, 0.9129], ["Hf", 0.9117, 0.0714, 0.8357], ["Hf", 0.542, 0.2838, 0.6878], ["Al", 0.6804, 0.5269, 0.7251], ["O", 0.853, 0.3635, 0.9738], ["O", 0.3029, 0.2917, 0.8872], ["O", 0.5702, 0.5845, 0.7816], ["O", 0.114, 0.8539, 0.7305], ["O", 0.1667, 0.7781, 0.6486], ["O", 0.754, 0.4779, 0.5959], ["Al", 0.4671, 0.4593, 0.7718], ["O", 0.9603, 0.4395, 0.8983], ["Hf", 0.6539, 0.8935, 0.5699]]}, "structure_after_r2scan": {"lattice_angstrom": [[10.9, 0.0, 0.0], [0.0, 10.9, 0.0], [0.0, 0.0, 31.859]], "sites_fractional": [["Ga", 0.0135, 0.9978, 0.4336], ["Ga", 0.2441, 0.2389, 0.424], ["Ga", 0.0014, 0.5022, 0.4284], ["Ga", 0.2162, 0.7174, 0.4336], ["Ga", 0.5423, 0.0489, 0.4309], ["Ga", 0.7764, 0.2655, 0.4206], ["Ga", 0.5207, 0.5038, 0.43], ["Ga", 0.7285, 0.7341, 0.4201], ["P", 0.1288, 0.3797, 0.3854], ["P", 0.3888, 0.1315, 0.3857], ["P", 0.1247, 0.8656, 0.3885], ["P", 0.3712, 0.6182, 0.3912], ["P", 0.6349, 0.3829, 0.3827], ["P", 0.8844, 0.1148, 0.3863], ["P", 0.6181, 0.8855, 0.3859], ["P", 0.8724, 0.6175, 0.3833], ["Ga", 0.0022, 0.2492, 0.3432], ["Ga", 0.253, 0.9974, 0.3451], ["Ga", 0.9989, 0.75, 0.3431], ["Ga", 0.2537, 0.5016, 0.3425], ["Ga", 0.5044, 0.2553, 0.3414], ["Ga", 0.751, 0.9987, 0.3425], ["Ga", 0.493, 0.7513, 0.3449], ["Ga", 0.7534, 0.5016, 0.339], ["P", 0.125, 0.125, 0.2994], ["P", 0.375, 0.375, 0.2994], ["P", 0.125, 0.625, 0.2994], ["P", 0.375, 0.875, 0.2994], ["P", 0.625, 0.125, 0.2994], ["P", 0.875, 0.375, 0.2994], ["P", 0.625, 0.625, 0.2994], ["P", 0.875, 0.875, 0.2994], ["Ga", 0.0, 0.0, 0.2566], ["Ga", 0.25, 0.25, 0.2566], ["Ga", 0.0, 0.5, 0.2566], ["Ga", 0.25, 0.75, 0.2566], ["Ga", 0.5, 0.0, 0.2566], ["Ga", 0.75, 0.25, 0.2566], ["Ga", 0.5, 0.5, 0.2566], ["Ga", 0.75, 0.75, 0.2566], ["P", 0.125, 0.375, 0.2138], ["P", 0.375, 0.125, 0.2138], ["P", 0.125, 0.875, 0.2138], ["P", 0.375, 0.625, 0.2138], ["P", 0.625, 0.375, 0.2138], ["P", 0.875, 0.125, 0.2138], ["P", 0.625, 0.875, 0.2138], ["P", 0.875, 0.625, 0.2138], ["Ga", 0.0, 0.25, 0.1711], ["Ga", 0.25, 0.0, 0.1711], ["Ga", 0.0, 0.75, 0.1711], ["Ga", 0.25, 0.5, 0.1711], ["Ga", 0.5, 0.25, 0.1711], ["Ga", 0.75, 0.0, 0.1711], ["Ga", 0.5, 0.75, 0.1711], ["Ga", 0.75, 0.5, 0.1711], ["P", 0.125, 0.125, 0.1283], ["P", 0.375, 0.375, 0.1283], ["P", 0.125, 0.625, 0.1283], ["P", 0.375, 0.875, 0.1283], ["P", 0.625, 0.125, 0.1283], ["P", 0.875, 0.375, 0.1283], ["P", 0.625, 0.625, 0.1283], ["P", 0.875, 0.875, 0.1283], ["Ga", 0.0034, 0.9996, 0.0862], ["Ga", 0.2446, 0.2525, 0.0843], ["Ga", 0.9973, 0.5031, 0.084], ["Ga", 0.2486, 0.7495, 0.0855], ["Ga", 0.5018, 0.9989, 0.0846], ["Ga", 0.7469, 0.2525, 0.0859], ["Ga", 0.4997, 0.5024, 0.0835], ["Ga", 0.7458, 0.7497, 0.0857], ["P", 0.1093, 0.3698, 0.0387], ["P", 0.3718, 0.1234, 0.0442], ["P", 0.1255, 0.874, 0.0434], ["P", 0.3719, 0.6324, 0.0389], ["P", 0.626, 0.3753, 0.0409], ["P", 0.8727, 0.1231, 0.0459], ["P", 0.6283, 0.8731, 0.0396], ["P", 0.8719, 0.6342, 0.0423], ["Ga", 0.9594, 0.2529, 0.9963], ["Ga", 0.2474, 0.0016, 0.0007], ["Ga", 0.9801, 0.7794, 0.9994], ["Ga", 0.2556, 0.4842, 0.0023], ["Ga", 0.4877, 0.2524, 0.002], ["Ga", 0.7672, 0.9954, 0.9995], ["Ga", 0.4726, 0.7862, 0.9975], ["Ga", 0.7626, 0.4964, 0.0002], ["O", 0.6807, 0.2049, 0.886], ["Al", 0.6093, 0.2826, 0.4941], ["O", 0.2789, 0.587, 0.6452], ["Al", 0.0567, 0.438, 0.5803], ["O", 0.2992, 0.4671, 0.7701], ["O", 0.81, 0.5961, 0.7536], ["O", 0.1013, 0.3209, 0.8096], ["O", 0.7829, 0.9129, 0.5334], ["O", 0.3142, 0.693, 0.7253], ["O", 0.1462, 0.2262, 0.7246], ["Al", 0.616, 0.6519, 0.5101], ["O", 0.6725, 0.2065, 0.7182], ["Al", 0.5933, 0.9771, 0.8408], ["O", 0.0927, 0.0071, 0.5905], ["O", 0.2322, 0.4913, 0.9445], ["O", 0.1554, 0.4976, 0.8553], ["O", 0.7826, 0.6421, 0.5181], ["O", 0.7978, 0.1944, 0.7965], ["Al", 0.2775, 0.1926, 0.6933], ["O", 0.9337, 0.2466, 0.8629], ["O", 0.8477, 0.2521, 0.6404], ["O", 0.2843, 0.1907, 0.8019], ["Al", 0.1426, 0.8772, 0.8744], ["Hf", 0.8296, 0.3153, 0.9103], ["O", 0.6006, 0.3235, 0.6239], ["Al", 0.2902, 0.7357, 0.6195], ["Al", 0.4984, 0.7031, 0.8194], ["Hf", 0.7381, 0.5403, 0.8138], ["O", 0.7562, 0.9886, 0.843], ["O", 0.087, 0.5431, 0.7118], ["O", 0.4004, 0.799, 0.6552], ["O", 0.9276, 0.1759, 0.9428], ["O", 0.9405, 0.4414, 0.5409], ["O", 0.5232, 0.575, 0.6284], ["O", 0.5196, 0.2361, 0.5359], ["O", 0.4968, 0.3878, 0.4724], ["Hf", 0.256, 0.8686, 0.6988], ["O", 0.1361, 0.1165, 0.4415], ["O", 0.6298, 0.6514, 0.8543], ["Al", 0.5896, 0.1231, 0.9231], ["O", 0.2742, 0.7794, 0.484], ["O", 0.3505, 0.6481, 0.8291], ["O", 0.1076, 0.5933, 0.5829], ["O", 0.8457, 0.8221, 0.4471], ["Hf", 0.3842, 0.9001, 0.519], ["O", 0.3283, 0.1608, 0.5982], ["O", 0.4113, 0.3938, 0.5844], ["Al", 0.0007, 0.0295, 0.9399], ["O", 0.4828, 0.2273, 0.9436], ["O", 0.6742, 0.0878, 0.9664], ["O", 0.6524, 0.1771, 0.4534], ["O", 0.0537, 0.0609, 0.7935], ["Hf", 0.5166, 0.1513, 0.5946], ["O", 0.6938, 0.7771, 0.6119], ["O", 0.9303, 0.3768, 0.7358], ["O", 0.6153, 0.6339, 0.4538], ["O", 0.524, 0.8557, 0.8175], ["O", 0.3685, 0.3668, 0.9882], ["Hf", 0.4462, 0.63, 0.678], ["O", 0.1182, 0.7153, 0.8811], ["O", 0.1479, 0.23, 0.6438], ["O", 0.2793, 0.9098, 0.8967], ["O", 0.9998, 0.9616, 0.4902], ["Al", 0.3746, 0.3622, 0.9313], ["O", 0.1906, 0.3559, 0.5685], ["O", 0.6262, 0.675, 0.7002], ["O", 0.3013, 0.9808, 0.7581], ["Hf", 0.7411, 0.1041, 0.6668], ["O", 0.9178, 0.4959, 0.8137], ["Hf", 0.0008, 0.2877, 0.6819], ["Al", 0.2861, 0.3187, 0.6129], ["Al", 0.7749, 0.4898, 0.5423], ["O", 0.475, 0.4762, 0.9137], ["O", 0.9139, 0.6813, 0.6611], ["Al", 0.5612, 0.4663, 0.5923], ["O", 0.1342, 0.064, 0.9663], ["O", 0.5473, 0.1267, 0.6585], ["O", 0.477, 0.9839, 0.5682], ["Al", 0.1519, 0.9314, 0.7775], ["Hf", 0.0769, 0.6125, 0.6519], ["O", 0.6866, 0.0607, 0.6014], ["Hf", 0.187, 0.662, 0.5288], ["Hf", 0.7579, 0.7634, 0.6677], ["O", 0.3548, 0.3137, 0.6645], ["O", 0.5338, 0.1095, 0.8107], ["O", 0.7233, 0.4122, 0.8596], ["O", 0.4657, 0.9881, 0.4756], ["Hf", 0.0916, 0.5682, 0.9169], ["O", 0.5314, 0.9935, 0.8951], ["O", 0.5462, 0.7861, 0.5276], ["O", 0.2656, 0.2645, 0.4833], ["O", 0.5043, 0.4694, 0.7188], ["Hf", 0.2828, 0.3625, 0.8311], ["Al", 0.186, 0.6647, 0.831], ["Al", 0.1547, 0.1494, 0.496], ["O", 0.7695, 0.9353, 0.6827], ["O", 0.5911, 0.5163, 0.5387], ["Hf", 0.8882, 0.8017, 0.5053], ["Al", 0.7553, 0.3823, 0.6367], ["Al", 0.0878, 0.9508, 0.5403], ["O", 0.8927, 0.161, 0.7092], ["O", 0.4965, 0.758, 0.9376], ["Al", 0.2112, 0.5845, 0.7459], ["O", 0.0163, 0.9828, 0.8854], ["O", 0.1611, 0.8392, 0.8209], ["Al", 0.4158, 0.8997, 0.9205], ["Al", 0.1948, 0.0863, 0.6202], ["O", 0.4764, 0.3658, 0.8139], ["O", 0.0124, 0.4351, 0.635], ["O", 0.3047, 0.5349, 0.5105], ["O", 0.0338, 0.669, 0.9621], ["Hf", 0.3633, 0.374, 0.5234], ["Hf", 0.6389, 0.2682, 0.8246], ["O", 0.0179, 0.207, 0.5141], ["O", 0.2261, 0.0176, 0.5198], ["O", 0.412, 0.1931, 0.7289], ["O", 0.1017, 0.6194, 0.7844], ["O", 0.7513, 0.3424, 0.5127], ["Al", 0.9669, 0.5301, 0.7582], ["O", 0.297, 0.7677, 0.5658], ["O", 0.9062, 0.9198, 0.9712], ["O", 0.092, 0.6171, 0.4619], ["O", 0.9029, 0.3675, 0.4501], ["O", 0.0487, 0.7915, 0.5378], ["O", 0.7152, 0.4292, 0.687], ["O", 0.7091, 0.57, 0.9524], ["O", 0.692, 0.3935, 0.7747], ["Al", 0.3988, 0.1048, 0.7758], ["Al", 0.9148, 0.3195, 0.5044], ["O", 0.3826, 0.9201, 0.9759], ["Al", 0.8059, 0.2663, 0.7453], ["Al", 0.1363, 0.197, 0.7783], ["Al", 0.0111, 0.4024, 0.8459], ["O", 0.2588, 0.0395, 0.6703], ["Hf", 0.5822, 0.6092, 0.9134], ["Hf", 0.9055, 0.0822, 0.8354], ["Hf", 0.5326, 0.2942, 0.6884], ["Al", 0.6739, 0.5355, 0.7264], ["O", 0.8487, 0.3698, 0.9735], ["O", 0.3026, 0.3039, 0.8869], ["O", 0.5652, 0.5961, 0.7816], ["O", 0.1074, 0.862, 0.7314], ["O", 0.1607, 0.7885, 0.6489], ["O", 0.744, 0.4823, 0.5956], ["Al", 0.4586, 0.4741, 0.7723], ["O", 0.957, 0.4494, 0.8985], ["Hf", 0.6468, 0.8991, 0.5717]]}, "definitions": "The barrier for holes is the channel's valence edge less the insulator's, and that for electrons is the insulator's conduction edge less the channel's. By our own rule, the glass's valence edge passes over one filled level for every 20 anions, which in oxides usually puts it 0.2 to 0.7 eV under the highest, and with nitrogen can put it further. Its conduction edge passes over up to as many empty levels that are spread over fewer than ten atoms.", "run_times": ["r²SCAN and HSE06 on the channel's crystal in our DFT code (8 atoms): 15 s on 16 vCPUs (AMD EPYC).", "melt, quench and vibrations of the glass with PET-MAD, 6 runs (108 atoms): 1,012 to 2,528 s each on 4 vCPUs (AMD EPYC, Intel Xeon).", "r²SCAN relaxation of the glass in our DFT code, 6 runs (108 atoms): 90 to 277 s each on 16 vCPUs (AMD EPYC, Intel Xeon).", "levels of the glass in our DFT code, once with HSE06 and twice with dielectric-dependent PBE0, 6 runs (108 atoms): 257 to 540 s each on 16 vCPUs (AMD EPYC, Intel Xeon).", "melt and quench of the insulator on the channel with PET-MAD, 10 runs (235 atoms): 700 to 1,082 s each on 16 vCPUs (AMD EPYC, Intel Xeon).", "r²SCAN relaxation of the stack in our DFT code, 10 runs (235 atoms): 134 to 686 s each on 16 vCPUs (AMD EPYC, Intel Xeon)."]}